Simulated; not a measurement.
{"formula": "C18H18Br2N2", "space_group": "P2_1/c", "property": "relaxed structure and formation energy", "method": {"name": "r²SCAN+rVV10", "program": "dft", "known_error": "On molecular and organic crystals with hydrogen in our tests, none with a Hubbard U, it put 14 formation energies 0.1 eV per atom below their measured enthalpies, and made volumes 5% too small, on average. Its competing phases and elements may have used any of our builds. Put on one zero, their energies agreed within 0.13 meV per atom in nine of ten, but about one magnetic run in fifty ended in another state."}, "notes": ["The hull is built from a list of measured and predicted phases of these elements, in the same method. Most of those were relaxed by a learned potential and then loosely by DFT, which in a few left the potential's cell as it was.", "The formation energy leaves out zero-point energy, which matters with so much hydrogen.", "The cohesive energy is relative to free atoms, and not to free molecules.", "An organic compound can lie far above the hull and still keep, since its bonds change only over high barriers.", "The groups are judged by their atoms' distances, and leave out bonds to metals.", "A label such as C1 counts that element's sites, in the structure's order.", "The formation energy is relative to graphite, H₂ molecules, N₂ molecules and solid Br₂.", "Our list of phases has no other structure of this formula, so none was compared.", "In a crystal of molecules, the gap in r²SCAN+rVV10 was typically 35 to 45% narrower than by G₀W₀ in our tests."], "structure": {"cell": {"a": 11.136, "b": 9.302, "c": 8.221, "beta": 98.41}, "sites": [["C", "4e", 0.0049, 0.1863, 0.4483], ["C", "4e", 0.0099, 0.0305, 0.2155], ["C", "4e", 0.0559, 0.6169, 0.1899], ["C", "4e", 0.1301, 0.1745, 0.4892], ["C", "4e", 0.1346, 0.0169, 0.2541], ["C", "4e", 0.1866, 0.638, 0.2363], ["C", "4e", 0.193, 0.0906, 0.3905], ["C", "4e", 0.3699, 0.6312, 0.4157], ["C", "4e", 0.433, 0.0105, 0.9675], ["H", "4e", 0.039, 0.0264, 0.8885], ["H", "4e", 0.0463, 0.7514, 0.9766], ["H", "4e", 0.1853, 0.5474, 0.6776], ["H", "4e", 0.1775, 0.2293, 0.596], ["H", "4e", 0.2353, 0.6827, 0.1406], ["H", "4e", 0.3879, 0.7073, 0.5184], ["H", "4e", 0.3868, 0.0607, 0.0617], ["H", "4e", 0.4076, 0.6782, 0.311], ["H", "4e", 0.4224, 0.0838, 0.862], ["N", "4e", 0.2401, 0.6097, 0.3803], ["Br", "4e", 0.3646, 0.0757, 0.4434]], "relaxed_in": "r²SCAN+rVV10", "before_relaxation": {"source": "a measured one from the Crystallography Open Database", "space_group": "P2_1/c", "cell": {"a": 11.261, "b": 9.521, "c": 8.265, "beta": 100.04}, "sites": [["C", "4e", 0.0073, 0.1861, 0.4478], ["C", "4e", 0.01, 0.032, 0.2182], ["C", "4e", 0.0545, 0.617, 0.1899], ["C", "4e", 0.1314, 0.1745, 0.4915], ["C", "4e", 0.1344, 0.019, 0.2596], ["C", "4e", 0.185, 0.6362, 0.2394], ["C", "4e", 0.1933, 0.0918, 0.3962], ["C", "4e", 0.3695, 0.6293, 0.4194], ["C", "4e", 0.4328, 0.0093, 0.9727], ["H", "4e", 0.03, 0.015, 0.87], ["H", "4e", 0.038, 0.74, 0.986], ["H", "4e", 0.178, 0.54, 0.709], ["H", "4e", 0.179, 0.227, 0.586], ["H", "4e", 0.224, 0.67, 0.159], ["H", "4e", 0.387, 0.7, 0.516], ["H", "4e", 0.389, 0.05, 0.053], ["H", "4e", 0.3966, 0.664, 0.328], ["H", "4e", 0.408, 0.076, 0.889], ["N", "4e", 0.2393, 0.6086, 0.3838], ["Br", "4e", 0.3634, 0.077, 0.4538]]}}, "values": {"formation_energy_eV_per_atom": -0.005, "energy_above_hull_meV_per_atom": 255, "cohesive_energy_eV_per_atom": 4.84, "band_gap_eV": 3.38, "gap_is_direct": false, "least_direct_gap_eV": 3.41, "density_g_per_cm3": 1.66, "volume_Å3_per_atom": 10.53, "magnetic_order": "none", "covalent_groups_of_non_metals_per_formula_unit": {"C18H18Br2N2": 1}, "dimensions_of_bonding": 0, "is_polar": false, "nearest_neighbours_Å": {"C–H": 1.08, "C–N": 1.27, "C–C": 1.38, "C–Br": 1.9}, "neighbours": {"C1, C2, C4 and C5": "1 H at 1.08 Å and 2 C at 1.38 to 1.40 Å (C–C–C 118 to 121°)", "C3": "3 C (1 at 1.39, 1 at 1.40 and 1 at 1.46 Å)", "C6": "1 H at 1.10 Å, 1 N at 1.27 Å and 1 C at 1.46 Å (N–C–C 122°)", "C7": "2 C at 1.39 Å (122° apart) and 1 Br at 1.90 Å", "C8": "2 H at 1.10 Å (107° apart), 1 N at 1.45 Å and 1 C at 1.53 Å (N–C–C 110°)", "C9": "2 H at 1.10 Å (107° apart) and 2 C at 1.52 and 1.53 Å (C–C–C 112°)", "H1, H2, H3, H4, H5, H6, H7, H8 and H9": "1 C at 1.08 to 1.10 Å", "N": "2 C at 1.27 and 1.45 Å (118° apart)", "Br": "1 C at 1.90 Å"}, "lowest_mixture_of_other_formulas": [{"formula": "C", "share_of_atoms": 0.388}, {"formula": "CH4", "space_group": "I-43m", "share_of_atoms": 0.312, "formation_energy_eV_per_atom": -0.258, "structure_is_from": "the Materials Project"}, {"formula": "NH4Br", "space_group": "P-43m", "share_of_atoms": 0.3, "formation_energy_eV_per_atom": -0.6, "structure_is_from": "the Materials Project"}], "energy_above_that_mixture_meV_per_atom": 255}, "measured": ["Measured at 100 K: a = 11.261 Å, b = 9.521 Å, c = 8.265 Å and β = 100.04° (Fun et al., Acta Crystallographica E, 2008; COD 2219690). The relaxed volume is 3.5% smaller. In the measured cell, the relaxed fractional coordinates put every atom but H within 0.09 Å of its measured place, and every H within 0.31 Å. A measured place of H is often rough, above all where it was found with X-rays, which hardly see H and put it too near the atom that it is bonded to."], "notes_on_the_results": {"notes": ["DFT reaches this structure both by itself and after a learned potential has taken the relaxation's first steps. No distortion of lower symmetry was looked for, except any that an order of spins or orbitals brings, so the crystal may be unstable against one.", "The strongest bonds, judged by their lengths, form separate C₁₈H₁₈N₂Br₂ groups, and the shortest contact between those is H–H at 2.20 Å. Between atoms other than H it is Br–Br at 3.34 Å.", "No moments survive from a start with parallel spins.", "The band gap is indirect, from the zone-boundary point k = (0, 0.5, 0) to the zone-boundary point k = (0.5, 0, 0). The least direct gap lies at the zone-boundary point k = (0.5, 0, 0). Here k is in the reciprocal axes of the conventional cell."]}, "run_times": {"relaxation_and_ground_state": ["The learned potential PET-MAD, first guess at the structure, which DFT may not use (80 atoms): 20 s on 4 vCPUs (Intel Xeon).", "r²SCAN+rVV10 single point, 2 runs (80 atoms, 12 k-points, spin-polarised): 15 to 19 s each on 16 vCPUs (Intel Xeon).", "r²SCAN+rVV10 relaxation, 4 runs (80 atoms): from 30 s (12 k-points, 12 steps) to 68 s (54 k-points, 2 steps) on 16 vCPUs, summing to 2.9 min.", "r²SCAN+rVV10 single point with band energies, 2 runs (80 atoms, 12 k-points): 16 s (bands at 20 k-points) and 37 s (bands at 51 k-points) on 16 vCPUs (Intel Xeon).", "Together these used 71 vCPU-minutes."]}}